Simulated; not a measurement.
{"formula": "Pd5Pt3", "space_group": "I-4m2", "property": "Bader charges", "method": {"name": "r²SCAN, with Bader's analysis of the density", "program": "our DFT code", "known_error": "In our tests on over 100 crystals, our DFT code's and VASP's mean charges of an element differed by 0.01 e in the median, and by about 0.3 e at most, in perchlorates, where our DFT code's match a calculation with all the electrons."}, "notes": ["Sites are numbered by element in the order of the structure's list, and are given only where an element's atoms differ by 0.05 e or more.", "A Bader charge is not an oxidation state: in a salt it's usually smaller, and in an alloy it also counts how the atoms share the space.", "Our own script averages the atoms' charges, and gives any maximum of the density on a bond between two like atoms of a non-metal or metalloid to those atoms.", "Electrons between the atoms, as in an electride, count as an atom's unless the density has a maximum there.", "The values leave out spin–orbit coupling.", "The remaining notes are on the crystal's structure and ground state.", "The magnetic orders were compared without spin–orbit coupling, which is strong on Pt, and can change which is lowest."], "caution": "The crystal's structure or ground state is in some doubt; see the notes after the results.", "values": {"mean_charges_e": {"Pd": 0.09, "Pt": -0.16}, "charges_of_unlike_sites_e": {"Pd1": 0.14, "Pd2": 0.07, "Pd3": 0.1}, "mean_basin_volumes_Å3": {"Pd": 14.2, "Pt": 16.4}}, "structure": {"cell": {"a": 3.925, "c": 15.618}, "sites": [["Pd", "2a", 0, 0, 0], ["Pd", "4e", 0, 0, 0.2508], ["Pd", "4f", 0, 0.5, 0.1244], ["Pt", "2b", 0, 0, 0.5], ["Pt", "4f", 0, 0.5, 0.6255]], "relaxed_in": "r²SCAN", "starting_structure": "a calculated one from the Alexandria database"}, "ground_state": {"method": "r²SCAN", "program": "our DFT code", "energy_above_hull_meV_per_atom": 10, "magnetic_order": "ferromagnetic", "kind_of_order_is_decided_in_this_method": false}, "notes_on_the_results": {"notes": ["The remaining notes are on the crystal's structure and ground state.", "The crystal lies 10 meV per atom above another structure of this formula, one from Alexandria in space group R-3m.", "The magnetic order is undecided, since the lowest states are too close to rank with confidence. DFT often gives a metal weak moments that the real one lacks, so this one's may not be real.", "Spin–orbit coupling takes the ground state's largest spin moment from 0.38 to 0.18 μB."]}, "run_times": {"this_property": ["Our DFT code, r²SCAN single point with Bader charges (8 atoms, 800 k-points, spin-polarised): 2.2 min on 4 vCPUs (AMD EPYC)."]}}